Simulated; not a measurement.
{"formula": "La2(C3H2O6)3·6H2O", "space_group": "R32", "property": "orbital make-up of the electronic states", "method": {"name": "r²SCAN+rVV10, with Löwdin's projections of the states", "program": "our DFT code", "known_error": "In our tests on 61 crystals, our DFT code and VASP agreed within 0.05 eV on a centre and 1 point on a share nine times in ten, but another choice of orbitals often changes a share by 10 to 60% of itself, and typically moves a centre by 0.1 eV, or by 0.3 for an early metal's d and 0.7 for a metal's p."}, "notes": ["Our DFT code projects the states on free atoms' orbitals, made orthogonal by Löwdin's method, and our own script averages over energy, so counts and shares are approximate.", "A shell's centre is the mean energy of the middle 80% of its filled states, over all its element's atoms, and its marks are the means around their 10% and 90% points. Its count includes its share of the bonds, so a formally empty shell has one too.", "What a shell has below the lowest energy that is counted, as in the 2s bands of N, O and F, is left out, so its count can be short.", "Energies are from the valence-band top, and states are counted down to −12 eV. A shell may have gaps between its marks, so its centre is a mean and needn't be a level. Weight in a distant band can pull a mark far out, and the centre too.", "The shares of the highest filled and the lowest empty state are means over any states that are degenerate with them. Those within 0.3 eV can differ, since a flatter band nearby can outweigh that state.", "The rest of the states lies in shells that aren't named, such as most elements' outer s, or in no orbital, as between the atoms. Most metals' empty p shells aren't projected on, so their neighbours' counts and shares take in part of that weight.", "The d shell of La is wide enough to take in part of the neighbours' states, so its weight in the filled states can be too high.", "The f shell of La is empty in the free atom, so its count is mixed in from other states, and its weight in the filled states depends much on the projection.", "r²SCAN puts the empty f levels of La too low, so their share of the lowest empty states can be too high.", "The remaining notes are on the crystal's structure and ground state.", "The gap in r²SCAN+rVV10 is typically 20 to 30% too narrow, by our tests."], "structure": {"cell": {"a": 9.725, "c": 21.002}, "sites": [["La", "6c", 0, 0, 0.2282], ["H", "18f", 0.0234, 0.832, 0.647], ["H", "18f", 0.0707, 0.5724, 0.7838], ["H", "18f", 0.0923, 0.8436, 0.8759], ["C", "9d", 0.462, 0, 0], ["C", "18f", 0.0189, 0.3073, 0.3918], ["O", "18f", 0.0084, 0.8259, 0.1439], ["O", "18f", 0.0351, 0.2759, 0.7602], ["O", "18f", 0.0573, 0.4929, 0.2683], ["O", "18f", 0.0589, 0.858, 0.3186]], "relaxed_in": "r²SCAN+rVV10", "starting_structure": "a measured one from the Crystallography Open Database"}, "values": {"filled_shells": {"La 5d": {"electrons_per_atom": 1.1, "centre_eV": -3.94, "lower_mark_eV": -7.1, "upper_mark_eV": -1.3}, "La 4f": {"electrons_per_atom": 0.2, "centre_eV": -2.74, "lower_mark_eV": -6.1, "upper_mark_eV": -0.8}, "H 1s": {"electrons_per_atom": 0.4, "centre_eV": -7.07, "lower_mark_eV": -9.0, "upper_mark_eV": -3.8}, "C 2p": {"electrons_per_atom": 1.8, "centre_eV": -6.04, "lower_mark_eV": -9.4, "upper_mark_eV": -2.0}, "O 2p": {"electrons_per_atom": 4.7, "centre_eV": -3.49, "lower_mark_eV": -7.6, "upper_mark_eV": -0.9}}, "shares_within_0.3_eV_of_the_valence_band_top_percent": {"O 2p": 76, "C 2p": 17, "H 1s": 1, "La 5d": 1, "the rest": 5}, "shares_within_0.3_eV_of_the_conduction_band_bottom_percent": {"C 2p": 44, "O 2p": 38, "La 4f": 4, "La 5d": 2, "H 1s": 2, "the rest": 9}, "shares_of_the_highest_filled_state_percent": {"O 2p": 77, "C 2p": 17, "H 1s": 1, "La 5d": 1, "the rest": 5}, "shares_of_the_lowest_empty_state_percent": {"C 2p": 39, "O 2p": 34, "La 4f": 8, "H 1s": 4, "the rest": 15}}, "ground_state": {"method": "r²SCAN+rVV10", "program": "our DFT code", "energy_above_hull_meV_per_atom": 74, "magnetic_order": "none"}, "run_times": {"this_property": ["Our DFT code, r²SCAN+rVV10 single point with density of states (53 atoms, 4×4×4 k-mesh, 7×7×7 k-mesh for the density of states): 99 s on 16 vCPUs (AMD EPYC)."]}}